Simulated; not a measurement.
{"formula": "NaTiSe2", "space_group": "R-3m", "property": "optical response and colour of a metal", "method": {"name": "r²SCAN", "program": "dft", "known_error": "In our tests on 21 metals, its reflectance near 633 nm missed the measured one by 4 percentage points in the median, but by 19 to 28 in copper, TiN and AuAl₂, and in an earlier test by 38 in VN."}, "notes": ["The spectrum is that of independent particles, without local fields or spin–orbit coupling. The free electrons' damping isn't calculated, but taken as 0.1 eV. The transitions between bands are smeared by 0.1 eV, and their lifetimes, which would smooth peaks and dips, are left out.", "A reflectance is a flat surface's at normal incidence, and the colour is that of its mirror reflection in daylight. They and ε are means over polarisations. The film is free-standing and has that mean ε, and the sunlight is AM1.5G. The sphere is far smaller than the wavelength, and a value for a range is a mean over photon energy.", "These are the figures of the magnetic order that is given, and can change much with that order. The plasma energy and colour can be far off if the moments are false.", "The lowest plasmon is taken as the first energy at which ε₁ rises through zero with an ε₂ under 2, or under 5 if that zero is sharp. The strongest peak of energy loss can lie far higher.", "The remaining notes are on the crystal's structure and ground state.", "Without a U, r²SCAN can turn an insulating sulfide or selenide with moments into a metal, as r²SCAN did GaV₄S₈ in our tests, though most such metals had no gap in HSE06 either.", "r²SCAN can give a metal moments that are too large, or that the real one lacks, and can choose the wrong order."], "caution": "The crystal's structure or ground state is in some doubt; see the notes after the results.", "values": {"unscreened_plasma_energy_of_free_electrons_eV": 1.43, "least_unscreened_plasma_energy_over_polarisations_eV": 0.05, "polarisation_of_plasmon_and_onset": "across c", "lowest_plasmon_eV": 1.2, "interband_onset_eV": null, "width_of_clear_window_above_plasmon_eV": 0.82, "reflectance_percent": {"450 nm": 28, "550 nm": 27, "633 nm": 22, "650 nm": 21}, "permittivity_at_633_nm": {"ε1": 7.7, "ε2": 0.76}, "interband_ε2": {"0.5 eV": 22, "0.75 eV": 7.4, "1 eV": 1.9, "1.25 eV": 0.98, "1.5 eV": 0.65, "2 eV": 0.83, "3 eV": 5.8, "5 eV": 7.8}, "colour_CIELAB": {"L*": 58, "a*": -2, "b*": -3, "C*": 4}, "sunlight_absorbed_by_an_opaque_piece_percent": 72, "daylight_through_a_10_nm_film_percent": 67, "width_of_hyperbolic_range_eV": 0.44, "absorption_of_a_small_sphere_in_water_um2_per_um3": {"400 to 700 nm": 6.1, "700 to 1350 nm": 8.5}, "mean_interband_ε2_from_800_to_2500_nm": 4.8}, "structure": {"cell": {"a": 3.766, "c": 20.724}, "sites": [["Na", "3a", 0, 0, 0], ["Ti", "3b", 0, 0, 0.5], ["Se", "6c", 0, 0, 0.2381]], "relaxed_in": "r²SCAN", "starting_structure": "a calculated one from the Materials Cloud three-dimensional crystals database, as copied in the data set Massive Atomic Diversity"}, "ground_state": {"method": "r²SCAN", "program": "dft", "energy_above_hull_meV_per_atom": 0, "magnetic_order": "antiferromagnetic", "kind_of_order_is_decided_in_this_method": false}, "notes_on_the_results": {"notes": ["The free electrons' plasma energy is 1.43 eV (1.8 across c and 0.0 along c). The plasmon is given for light polarised across c, where the crystal conducts best. That polarisation's ε₁ first rises through zero at 0.18 eV, but with an ε₂ of 56 that is too damped to count as a plasmon. The lowest zero that is sharp, or has little loss, is the plasmon at 1.20 eV. By axis, the lowest plasmons are: 1.20 eV (a zero at 0.18 eV is too damped) across c and none under 8 eV along c.", "Up to 8 eV, the mean ε₂ of the transitions between bands has local peaks of 6.1 at 3.0 eV and 9.8 at 4.2 eV. For light polarised across c, the ε₂ of the transitions between bands is already over 1 at 0.3 eV, the lowest energy that is looked at, so no onset is given. But it falls under 1 higher up. Counting only energies below 5 eV, it stays there longest from 1.17 eV, and that stretch ends at 2.02 eV. It stays under 1 from the plasmon up to 2.02 eV, which is a clear window of 0.82 eV.", "At 633 nm, depending on the polarisation, it reflects 21% across c and 25% along c, a contrast of 4 points.", "Between 0.5 and 5 eV, a small sphere of it in water absorbs with its most prominent peak at 1.07 eV, where its cross-section for each volume is 41 μm² per μm³ and ε is −3.1 + 1.8i for the polarisation that absorbs most. The sphere's plasmon needs ε₁ near −3.5 and a small ε₂.", "From 0.69 eV to 1.13 eV the crystal is hyperbolic: ε₁ is negative for one polarisation and positive for another, and in both larger in size than ε₂. The loss matters least at 1.00 eV, where ε is −5.3 + 2.8i across c and 9.0 + 0.93i along c. Its lower end is set by the negative ε₁, and just beyond it ε is −16 + 16i across c. Its upper end is set by the negative ε₁, and just beyond it ε is −1.3 + 1.3i across c.", "The remaining notes are on the crystal's structure and ground state.", "The magnetic order is undecided, since the lowest states are too close to rank with confidence.", "The Ti ions lie on a symmetry axis and, by a rough count from the net moment, may have their d level partly filled, and no run started from a Jahn–Teller distortion that alternates from ion to ion. So r²SCAN could have missed a gap that needs such a distortion, or an order of the orbitals or charges."]}, "run_times": {"this_property": ["r²SCAN single point with independent-particle optics (8 atoms, 1,568 k-points, 59 empty bands, spin-polarised): 15 min on 16 vCPUs (AMD EPYC)."]}}